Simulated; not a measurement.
{"formula": "NaSr2GaP3", "space_group": "C2/m", "property": "refractive index and optical absorption", "method": {"name": "r²SCAN by independent particles, moved to HSE06's gap, without excitons, local fields, phonons or spin–orbit coupling", "program": "dft", "known_error": "In our tests on 54 crystals with direct gaps over 1.2 eV, it missed the refractive index measured below the gap by 3% on average, while Abbe numbers were about a quarter too high, and absorption near the edge was often only half the measured."}, "notes": ["Local fields, which are strong in a molecule or a molecular ion, would lower the index most along its bonds, and can halve the birefringence.", "Coordinates of k are in the reciprocal axes of the conventional cell."], "caution": "Some of these results are doubtful; see the notes after them.", "values": {"refractive_index_at_long_wavelengths": 2.78, "electronic_permittivity": 7.75, "refractive_index_at_589_nm": 3.23, "refractive_index_at_589_nm_by_polarisation": {"along b": 3.11, "at 20° from c": 3.11, "at 37° from a": 3.45}, "birefringence_at_long_wavelengths": 0.21, "birefringence_at_589_nm": 0.339, "abbe_number": null, "onset_of_direct_absorption_at_1_per_μm_eV": 1.97, "onset_above_band_gap_eV": 1.03, "onset_of_direct_absorption_at_10_per_μm_eV": 2.58, "direct_absorption_at_589_nm_per_μm": 2.5, "efficiency_of_an_ideal_solar_cell_0.5_μm_thick_by_direct_absorption_percent": 13.3}, "structure": {"cell": {"a": 13.446, "b": 9.036, "c": 11.537, "beta": 106.38}, "sites": [["Na", "4g", 0, 0.206, 0], ["Na", "4i", 0.1464, 0, 0.2301], ["Sr", "4e", 0.25, 0.25, 0], ["Sr", "4f", 0.25, 0.25, 0.5], ["Sr", "8j", 0.029, 0.2765, 0.6857], ["Ga", "4i", 0.1932, 0, 0.7305], ["Ga", "4i", 0.4086, 0, 0.8803], ["P", "4i", 0.0856, 0, 0.5094], ["P", "4i", 0.0879, 0, 0.8646], ["P", "4i", 0.4102, 0, 0.0944], ["P", "4i", 0.4128, 0, 0.487], ["P", "8j", 0.185, 0.2958, 0.2297]], "relaxed_in": "r²SCAN", "starting_structure": "a guess, made by putting other elements into another crystal's structure, and relaxing or resizing it with learned potentials"}, "ground_state": {"method": "r²SCAN", "program": "dft", "energy_above_hull_meV_per_atom": 0, "magnetic_order": "none"}, "notes_on_the_results": {"notes": ["Every transition is moved up by 0.42 eV, which makes the least direct gap 0.94 eV, as in HSE06. That is also its band gap.", "The transition across r²SCAN's least direct gap, at the zone-boundary point k = (1, 0, 0), is weak: its Kane energy 2|p|²/m is 0.01 eV, as a mean over polarisations. The first transition at that point whose mean Kane energy is 1 eV or more lies 2.52 eV higher.", "Direct absorption that is under 1 per μm, but can still matter in a thick piece, begins at the least direct gap of 0.94 eV.", "Some polarisation reaches 1 per μm at 1.76 eV, and at 2.00 eV all of them do, a spread of 0.24 eV. The first polarisation lies along b and the last at 28° from a, 90° apart.", "Up to 8 eV, the mean ε₂, smoothed by 0.1 eV, has a peak of 12 at 4.6 eV.", "Light of 589 nm lies above the direct gap, so the index there is the real part of a complex one, which we haven't tested and which can change fast with the wavelength. The mean index rises by 0.3078 from 656 to 486 nm, for an Abbe number of 7.2, which doesn't count, since the crystal absorbs at or near those wavelengths.", "Sunlight (AM1.5G) offers 51.5 mA/cm² above the band gap of 0.94 eV, of which a film 500 nm thick on a mirror, with no reflection at its front, absorbs 22.9. With only the radiative loss of a perfect absorber with that gap, a film's efficiency would be 13.3%.", "The onsets share the error of HSE06's gap. In our tests on 27 semiconductors to which it gave under 1 eV, HSE06 missed the measured gap by 0.2 eV on average.", "The remaining notes are on the crystal's structure and ground state.", "At its size, the gap in r²SCAN is typically 20 to 40% too narrow, by our tests, and can be under half the real one."]}, "run_times": {"this_property": ["HSE06 single point with band energies (28 atoms, 18 k-points, bands at 5 k-points): 53 s on 32 vCPUs (Intel Xeon).", "r²SCAN single point with independent-particle optics (28 atoms, 48 k-points, 277 bands, k·p interpolation between the k-points): 83 s on 16 vCPUs (Intel Xeon).", "r²SCAN single point with independent-particle optics (28 atoms, 48 k-points, 1 k-point for the optics, 81 empty bands): 26 s on 16 vCPUs (AMD EPYC).", "Together these used 57 vCPU-minutes."]}}